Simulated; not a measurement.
{"property": "adsorption energy", "adsorbate": "NH3", "adsorbate_name": "ammonia", "adsorbate_formula": "H3N", "surface": "bare monoclinic ZrO₂(-111)", "series": ["Adsorption of the hydrides of C, N, O and F on bare monoclinic ZrO₂(-111), changing the element", "Adsorption of the hydrides of group 15 on bare monoclinic ZrO₂(-111), changing the element", "Adsorption of ammonia and the methylamines on bare monoclinic ZrO₂(-111), changing the number of methyl groups", "Adsorption of ammonia and the primary amines, RNH2, on bare monoclinic ZrO₂(-111), changing the group R", "Adsorption of NHx on bare monoclinic ZrO₂(-111), changing the number of H", "Adsorption of NH3 on bare oxides, changing the oxide", "Adsorption of NH3 on monoclinic ZrO₂(-111), changing how the surface is ended"], "definition": "The energy of the slab with one adsorbate, less those of the relaxed clean slab and the free adsorbate, so that a negative one means binding. It has no zero-point, thermal or spin–orbit term.", "method": "Plane-wave PAW DFT, with a dipole correction and Gaussian smearing of 0.01 eV, extrapolated to none. r²SCAN+rVV10 relaxed the slabs at a cutoff of 570 eV with the Γ point. rev-vdW-DF2, RPBE-D3, HSE06-D3 and ωB97M-V are self-consistent single points on those structures, at 510 eV (570 for ωB97M-V). D3 is the dftd3 library's, with zero damping for RPBE and Becke–Johnson damping for HSE06. The free adsorbate is in a box, at Γ. The DFT code's cutoffs are the middle of a smooth edge, and its single points have its search for lower electronic states. The slab's runs have no spin, and that with the adsorbate was tested for a magnetic state.", "slab": "The slab was cut from the bulk crystal, with 3 trilayers, of which the lowest is held. Its back is bare and relaxed. Its cell has 72 O and 36 Zr, and one adsorbate on one side, which is 0.75 per nm².", "search": "The learned potential PET-MAD with D3 and another learned potential proposed poses from 208 starts and 72 further moves. DFT took a few steps in 10 trials, and went on to relax 3. The search was for the whole molecule, and didn't look for its reactions, whose products may lie much lower. Starts were put in contact, so a barrier may lie between the gas and a structure here.", "known_errors": "Against 25 measured energies of small molecules on bare MgO, TiO₂ and ZnO, r²SCAN+rVV10 passed our check. It missed them by 0.12 eV on average (20% of their mean), always binding too strongly, and changes between like cases by 0.08 eV (23%). The other methods' errors in the energies were 9% in rev-vdW-DF2, 17% in RPBE-D3, 24% in HSE06-D3 and 19% in ωB97M-V. In 76 adsorptions of molecules on silicon and, less often, its oxide and nitride, mostly weak ones, the mean differences from our values corrected to CCSD(T) were 8% (0.05 eV) for r²SCAN+rVV10, 10% for rev-vdW-DF2, 12% for ωB97M-V, 15% for RPBE-D3 and 17% for HSE06-D3. In 70 random cases, two searches that were at least as thorough as this one differed by over 0.05 eV in five (by up to 1.2 eV, or about 50%), and in a sixth only one of them found a minimum with the molecule whole. So a lower structure is missed in a few per cent or more. In 25 cases, 1.3 to 2 times the area moved the energy by 0.02 eV on average (1%), and 0.19 at most. In 27 cases on nine crystalline faces, a slab half as thick again moved it by 0.01 eV on average (1%) and 0.08 at most, but on rutile TiO₂(110) the thickness moved it by up to 0.3 eV (12%).", "adsorption_energy_eV": {"r²SCAN+rVV10": -1.32, "rev-vdW-DF2": -1.21, "RPBE-D3": -1.13, "HSE06-D3": -1.3, "ωB97M-V": -1.34}, "agreement": "The 5 functionals agree on the sign. They span 0.21 eV, or 16% of r²SCAN+rVV10's value.", "log10_of_the_desorption_rate_per_s": {"about": "Only an estimate, which takes the binding energy for the barrier. Its prefactor of 1e15 per second is assumed, and could be off by two or three powers of ten. Each 0.1 eV of error in the energy is about another, and r²SCAN+rVV10 mostly binds too strongly, so the true rate is probably higher, and may lie outside the range. A reaction may come first.", "150 °C": {"r²SCAN+rVV10": -1, "range_over_the_functionals": [-1, 2]}, "300 °C": {"r²SCAN+rVV10": 3, "range_over_the_functionals": [3, 5]}}, "in_r²SCAN+rVV10": {"geometry": {"about": "A bond here is a distance within 0.4 Å of the sum of two covalent radii, or 0.3 Å with H.", "binding": "Its N is bonded to 1 Zr of the surface. It donates 1 hydrogen bond.", "bonds_to_the_surface": {"adsorbate N (which had bonds to 3 H) to surface Zr (which had bonds to 6 O)": {"ang": [2.38], "bond_index_ICOBI": [0.37]}}, "hydrogen_bonds_ang": [{"adsorbate N–H···O": 2.2}], "height_of_its_lowest_N_over_the_outermost_O_ang": 1.19, "its_most_changed_bonds_free_and_adsorbed_ang": {"N–H": [[1.013, 1.025], [1.013, 1.014], [1.013, 1.014]]}, "angles_free_and_adsorbed_deg": {"at its bonded N": [[106.4, 106.5, 106.5], [107.6, 108.0, 109.2]]}, "largest_move_in_the_slab_but_for_H_ang": {"O": 0.14}, "shortest_distance_to_its_periodic_images_ang": 10.67}, "parts_of_the_energy_eV": {"straining_the_slab": 0.18, "straining_the_adsorbate": 0.01, "joining_the_two_in_those_shapes": -1.51}, "rVV10's_term_within_the_whole_eV": -0.15, "bader_charges_e": {"net_on_the_adsorbate's_atoms": 0.07, "at_its_closest_bonds_before_and_after": {"adsorbate N (which had bonds to 3 H)": [-1.05, -1.15], "surface Zr (which had bonds to 6 O)": [2.65, 2.67]}}, "dipole_of_the_free_adsorbate_debye": 1.5, "shift_of_the_vacuum_level_on_adsorption_eV": -0.56, "vibrations": {"about": "Harmonic and unscaled. The slab is fixed. Modes against the surface are rough, and those under 100 cm⁻¹ aren't listed.", "free_per_cm": [3594, 3594, 3467, 1668, 1667, 1039], "adsorbed_per_cm": [3582, 3520, 3339, 1657, 1640, 1206, 641, 558, 316, 266, 143, 125], "change_of_zero_point_energy_on_adsorption_eV": 0.12}, "structure": {"about": "In Å, from the slab's nearest atom, with z along the outward normal.", "cell_ang": [[11.97, 0.0, 0.0], [-4.981, 11.115, 0.0], [0.0, 0.0, 26.0]], "adsorbate": ["N -1.45 -2.55 1.19", "H -2.23 -2.32 1.80", "H -0.89 -1.70 1.07", "H -0.89 -3.26 1.65"], "nearest_atoms_of_the_slab": ["O 0.00 0.00 0.00", "Zr -2.10 -2.99 -1.07", "O -0.05 -2.42 -1.28", "O -2.74 -0.83 -0.53", "O -0.82 -4.75 -0.90", "O -3.30 -4.57 -0.44", "Zr 1.15 -0.75 -1.46", "Zr -1.48 0.98 -0.93", "Zr 1.08 -4.22 -1.47", "O -4.11 -2.53 -1.92"]}}, "orbital_levels_from_the_vacuum_eV": {"about": "A thin slab's edges differ from a thick crystal's, and may be those of either face. An empty level within 1.2 eV of the vacuum is left out.", "r²SCAN+rVV10": {"clean_slab_over_the_whole_zone": {"highest_filled": -6.85, "lowest_empty": -2.74}, "free_adsorbate": {"highest_filled": -6.49}, "with_the_adsorbate_on_the_mesh": {"highest_filled": -6.32, "lowest_empty": -2.16, "shares_of_those_on_the_adsorbate": [0.0, 0.0]}}, "HSE06": {"clean_slab_over_the_whole_zone": {"highest_filled": -7.54, "lowest_empty": -2.34}, "free_adsorbate": {"highest_filled": -7.36}, "with_the_adsorbate_on_the_mesh": {"highest_filled": -7.0, "lowest_empty": -1.75, "shares_of_those_on_the_adsorbate": [0.0, 0.0]}}}, "runs_below": "They are those on the slab with its adsorbate, and any that ran out of memory. The references' had like inputs, and are left out with their warnings. The first steps were stopped after six on purpose, which the DFT code can call a failure.", "run_times": ["relaxations with a learned potential, and not DFT, 2 runs (112 atoms): 2 to 26 s each on one shared H100.", "anneals by molecular dynamics, and relaxations with a learned potential, and not DFT (112 atoms): 34 s on one shared H100.", "search for poses with the learned potential PET-MAD-S 1.6.0 and D3 (112 atoms): 862 s on 16 vCPUs (AMD EPYC).", "r²SCAN+rVV10 first steps from several poses in the DFT code, 3 runs (112 atoms): 113 to 294 s each on 8 vCPUs (AMD EPYC).", "r²SCAN+rVV10 relaxation (112 atoms): 72 s on 8 vCPUs (AMD EPYC).", "r²SCAN+rVV10 forces at displaced structures, for vibrations, in the DFT code (112 atoms): 473 s on 8 vCPUs (AMD EPYC).", "r²SCAN+rVV10 single point, 2 runs (112 atoms): 130 to 239 s each on 8 vCPUs (AMD EPYC).", "rev-vdW-DF2 and RPBE single points (112 atoms): 40 s on 8 vCPUs (AMD EPYC).", "HSE06 single point (112 atoms): 17 s on one H100.", "ωB97M-V single point (112 atoms): 29 s on one H200."]}